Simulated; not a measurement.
{"formula": "CdGeO3", "space_group": "C2/c", "property": "orbital make-up of the electronic states", "method": {"name": "r²SCAN, with Löwdin's projections of the states", "program": "our DFT code", "known_error": "In our tests on 61 crystals, our DFT code and VASP agreed within 0.05 eV on a centre and 1 point on a share nine times in ten, but another choice of orbitals often changes a share by 10 to 60% of itself, and typically moves a centre by 0.1 eV, or by 0.3 for an early metal's d and 0.7 for a metal's p."}, "notes": ["Our DFT code projects the states on free atoms' orbitals, made orthogonal by Löwdin's method, and our own script averages over energy, so counts and shares are approximate.", "A shell's centre is the mean energy of the middle 80% of its filled states, over all its element's atoms, and its marks are the means around their 10% and 90% points. Its count includes its share of the bonds, so a formally empty shell has one too.", "What a shell has below the lowest energy that is counted, as in the 2s bands of N, O and F, is left out, so its count can be short.", "In our tests against measurement (in arXiv:1505.05245 and arXiv:2007.11150), r²SCAN put the d states of Zn and Cd 1.6 to 3.2 eV too high.", "Energies are from the valence-band top, and states are counted down to −12 eV, or −17 for Cd 4d and Ge 4s. A shell may have gaps between its marks, so its centre is a mean and needn't be a level. Weight in a distant band can pull a mark far out, and the centre too.", "The shares of the highest filled and the lowest empty state are means over any states that are degenerate with them. Those within 0.3 eV can differ, since a flatter band nearby can outweigh that state.", "The remaining notes are on the crystal's structure and ground state.", "The gap of an oxide of Zn, Cd, In or tetravalent Sn in r²SCAN is often half the real one."], "caution": "Some of these results are doubtful; see the notes after them.", "structure": {"cell": {"a": 10.214, "b": 9.682, "c": 5.389, "beta": 102.13}, "sites": [["Cd", "4e", 0, 0.0959, 0.25], ["Cd", "4e", 0, 0.7114, 0.25], ["Ge", "8f", 0.2045, 0.4107, 0.2758], ["O", "8f", 0.1217, 0.0934, 0.653], ["O", "8f", 0.1244, 0.2672, 0.1303], ["O", "8f", 0.1472, 0.4468, 0.5637]], "relaxed_in": "r²SCAN", "starting_structure": "a measured one from the Crystallography Open Database"}, "values": {"filled_shells": {"Cd 4d": {"electrons_per_atom": 9.9, "centre_eV": -6.0, "lower_mark_eV": -6.6, "upper_mark_eV": -4.0}, "Ge 4s": {"electrons_per_atom": 0.5, "centre_eV": -7.36, "lower_mark_eV": -8.5, "upper_mark_eV": -4.3}, "Ge 4p": {"electrons_per_atom": 1.0, "centre_eV": -4.15, "lower_mark_eV": -6.6, "upper_mark_eV": -1.8}, "O 2p": {"electrons_per_atom": 5.1, "centre_eV": -2.49, "lower_mark_eV": -6.2, "upper_mark_eV": -0.5}}, "shares_within_0.3_eV_of_the_valence_band_top_percent": {"O 2p": 88, "Cd 4d": 9, "Ge 4p": 1, "the rest": 2}, "shares_within_0.3_eV_of_the_conduction_band_bottom_percent": {"Ge 4s": 22, "O 2p": 9, "Ge 4p": 1, "the rest": 69}, "shares_of_the_highest_filled_state_percent": {"O 2p": 87, "Cd 4d": 11, "Ge 4p": 1, "the rest": 2}, "shares_of_the_lowest_empty_state_percent": {"Ge 4s": 22, "O 2p": 5, "the rest": 73}}, "ground_state": {"method": "r²SCAN", "program": "our DFT code", "energy_above_hull_meV_per_atom": 5, "magnetic_order": "none"}, "notes_on_the_results": {"notes": ["The rest of the states lies in shells that aren't named, such as most elements' outer s, or in no orbital, as between the atoms. At the conduction-band bottom it is so large that the named shells are a poor description. Most metals' empty p shells aren't projected on, so their neighbours' counts and shares take in part of that weight."]}, "run_times": {"this_property": ["Our DFT code, r²SCAN single point with density of states (20 atoms, 80 k-points, 704-point k-mesh for the density of states): 40 s on 16 vCPUs (AMD EPYC)."]}}